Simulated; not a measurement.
{"formula": "MoSi2", "space_group": "I4/mmm", "property": "the elastic constants, and the bulk, shear and Young's moduli, in HSE06+D3", "method": {"name": "small strains in HSE06, starting from the crystal as relaxed in HSE06+D3", "program": "dft", "run_in": "HSE06+D3", "as_run": ["The DFT code strained the relaxed crystal in HSE06+D3. Its stresses are corrected for a coarse k-mesh by runs of r²SCAN+rVV10. r²SCAN has next to no gap there, so that correction is rough."], "in_general": "The crystal is relaxed in HSE06, with D3 dispersion if its ground state is in HSE06+D3 or has layers, chains or molecules, and strained slightly along each independent direction, in its magnetic order. Each cell's atoms are relaxed on a coarse k-mesh, and r²SCAN's change of stress on a fine one corrects for that, except in magnetic, correlated or nearly gapless insulators. The moduli are Hill's means at 0 K. The DFT code relaxes the crystal and each strained cell's atoms, and gives the stresses. Our own scripts combine them and fit the constants."}, "caution": "Some of these results are doubtful; see the notes after them.", "values": {"bulk_modulus_in_HSE06+D3_in_GPa": 252, "shear_modulus_in_HSE06+D3_in_GPa": 226, "Young's_modulus_in_HSE06+D3_in_GPa": 521}, "structure": {"cell": {"a": 3.146, "c": 7.712}, "sites": [["Mo", "2a", 0, 0, 0], ["Si", "4e", 0, 0, 0.3355]], "relaxed_in": "HSE06+D3", "starting_structure": "a measured one from the Crystallography Open Database"}, "notes_on_the_results": {"notes": ["The DFT code strained the relaxed crystal in HSE06+D3. Its stresses are corrected for a coarse k-mesh by runs of r²SCAN+rVV10. r²SCAN has next to no gap there, so that correction is rough.", "Elastic constants in GPa (atoms relaxed under strains of about 2%, x along a and y in the plane of a and b): C₁₁ = 480, C₁₂ = 140, C₁₃ = 106, C₃₃ = 618, C₄₄ = 246, C₆₆ = 239.", "A polycrystal, by Hill's mean: bulk modulus 252 GPa, shear modulus 226 GPa, Young's modulus 521 GPa, Poisson's ratio 0.16.", "With 864 k-points on the coarse mesh in place of 576, the bulk and shear moduli are 252 and 226 GPa, and single strains' stiffnesses move by up to 1%.", "Held at the hybrid's lattice and not its own, and with its atoms relaxed, r²SCAN+rVV10 gives a bulk modulus of 270 GPa and a shear modulus of 222 GPa."], "on_the_method": {"caveats": ["With 864 k-points on the coarse mesh in place of 576, the bulk and shear moduli are 252 and 226 GPa, and single strains' stiffnesses move by up to 1%."]}}, "run_times": {"this_calculation": ["r²SCAN+rVV10 relaxation in a fixed cell for the elastic constants, 5 runs (3 atoms, 23×23×23 k-mesh, 3 steps): 11 to 48 s each on 16 vCPUs (AMD EPYC), summing to 3.1 min.", "HSE06+D3 relaxation in a fixed cell for the elastic constants, 4 runs (3 atoms, 576 k-points): from 18 s (1 step) to 1.8 min (4 steps) on 16 vCPUs (AMD EPYC), summing to 5.0 min.", "r²SCAN+rVV10 single point for the elastic constants, 8 runs (3 atoms): from 2 s (576 k-points) to 7 s (864 k-points) on 4 vCPUs, summing to 34 s.", "r²SCAN+rVV10 single point for the elastic constants, 4 runs (3 atoms, 23×23×23 k-mesh): 4 to 7 s each on 16 vCPUs (AMD EPYC), summing to 22 s.", "HSE06+D3 single point for the elastic constants, 4 runs (3 atoms, 864 k-points): 51 s to 22 min each on 16 vCPUs (Intel Xeon), summing to 25 min.", "Together these used 8.9 vCPU-hours."]}}